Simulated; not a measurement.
{"formula": "Tl4GeSiSe6", "space_group": "P1", "property": "refractive index and optical absorption", "method": {"name": "r²SCAN+rVV10 by independent particles, moved to HSE06's gap, without excitons, local fields, phonons or spin–orbit coupling", "program": "dft", "known_error": "In our tests on 54 crystals with direct gaps over 1.2 eV, it missed the refractive index measured below the gap by 3% on average, while Abbe numbers were about a quarter too high, and absorption near the edge was often only half the measured."}, "notes": ["If p, d or f levels of Tl form a band edge, spin–orbit coupling mixes them, which can brighten a weak or forbidden transition, though not one that parity forbids, and can shrink the spread between polarisations.", "The onsets share the error of HSE06's gap. In our tests on 150 semiconductors to which it gave 1 to 4 eV, HSE06 missed the measured gap by 0.3 eV on average, and was up to about 1 eV too narrow in ionic ones.", "Coordinates of k are in the reciprocal axes of the conventional cell.", "The remaining notes are on the crystal's structure and ground state.", "The gap in r²SCAN+rVV10 is typically 20 to 30% too narrow, by our tests."], "caution": "Some of these results are doubtful; see the notes after them.", "values": {"refractive_index_at_long_wavelengths": 2.85, "electronic_permittivity": 8.12, "refractive_index_at_589_nm": 3.41, "refractive_index_at_589_nm_by_polarisation": {"at 34° from b": 3.14, "at 50° from a": 3.29, "at 28° from c": 3.77}, "birefringence_at_long_wavelengths": 0.259, "birefringence_at_589_nm": 0.632, "abbe_number": null, "onset_of_direct_absorption_at_1_per_μm_eV": 2.1, "onset_above_band_gap_eV": 0.34, "onset_of_direct_absorption_at_10_per_μm_eV": 2.39, "direct_absorption_at_589_nm_per_μm": 1.0, "efficiency_of_an_ideal_solar_cell_0.5_μm_thick_by_direct_absorption_percent": 18.2}, "structure": {"cell": {"a": 6.885, "b": 6.84, "c": 8.713, "alpha": 91.09, "beta": 68.76, "gamma": 66.8}, "sites": [["Tl", "1a", 0, 0, 0], ["Tl", "1a", 0.1368, 0.2649, 0.4369], ["Tl", "1a", 0.6326, 0.6215, 0.2258], ["Tl", "1a", 0.7756, 0.8828, 0.6642], ["Ge", "1a", 0.4544, 0.4885, 0.6471], ["Si", "1a", 0.3177, 0.3938, 0.0164], ["Se", "1a", 0.1142, 0.4689, 0.8451], ["Se", "1a", 0.1291, 0.6552, 0.2442], ["Se", "1a", 0.3674, 0.8394, 0.6001], ["Se", "1a", 0.3998, 0.0559, 0.0654], ["Se", "1a", 0.6528, 0.4087, 0.8332], ["Se", "1a", 0.6538, 0.2158, 0.413]], "relaxed_in": "r²SCAN+rVV10", "starting_structure": "a calculated one from the Open Quantum Materials Database"}, "ground_state": {"method": "r²SCAN+rVV10", "program": "dft", "energy_above_hull_meV_per_atom": 0, "magnetic_order": "none"}, "notes_on_the_results": {"notes": ["Every transition is moved up by 0.37 eV, which makes the least direct gap 1.91 eV, as in HSE06. The band gap in HSE06 is 1.76 eV, and without phonons nothing is absorbed between the two.", "The transition across r²SCAN+rVV10's least direct gap, at the zone-boundary point k = (0.5, 0.5, 0), is weak: its Kane energy 2|p|²/m is 0.12 eV, as a mean over polarisations. The first transition at that point whose mean Kane energy is 1 eV or more lies 1.23 eV higher.", "Some polarisation reaches 1 per μm at 2.03 eV, and at 2.23 eV all of them do, a spread of 0.20 eV. The first polarisation lies at 35° from c and the last at 27° from b, 64° apart.", "Up to 9 eV, the mean ε₂, smoothed by 0.1 eV, has a peak of 11 at 4.6 eV.", "Light of 589 nm lies above the direct gap, so the index there is the real part of a complex one, which we haven't tested and which can change fast with the wavelength. The mean index rises by 0.2680 from 656 to 486 nm, for an Abbe number of 9.0, which doesn't count, since the crystal absorbs at or near those wavelengths.", "Sunlight (AM1.5G) offers 20.6 mA/cm² above the band gap of 1.76 eV, of which a film 500 nm thick on a mirror, with no reflection at its front, absorbs 13.6 by direct transitions. With only the radiative loss of a perfect absorber with that gap, a film's efficiency would be 18.2%.", "Spin–orbit coupling, which is left out, narrows the least direct gap by 0.10 eV, and may move the onsets by as much."]}, "run_times": {"this_property": ["HSE06 single point with band energies (12 atoms, 48 k-points, bands at 8 k-points): 43 s on 32 vCPUs (Intel Xeon).", "r²SCAN+rVV10 single point with independent-particle optics (12 atoms, 48 k-points, 145 bands, k·p interpolation between the k-points): 3.4 min on 4 vCPUs (Intel Xeon).", "r²SCAN+rVV10 single point with independent-particle optics (12 atoms, 48 k-points, 1 k-point for the optics, 23 empty bands): 48 s on 16 vCPUs (Intel Xeon).", "Together these used 49 vCPU-minutes."]}}